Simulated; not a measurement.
{"formula": "CsNaMg2As2", "space_group": "P4mm", "property": "relaxed structure and formation energy", "method": {"name": "r²SCAN+rVV10", "program": "dft"}, "notes": ["A learned potential took the relaxation's first steps, and DFT finished it. No distortion of lower symmetry was looked for, except any that an order of spins or orbitals brings, so the crystal may be unstable against one.", "The hull is built from a list of measured and predicted phases of these elements, in the same method. Most of those were relaxed by a learned potential and then loosely by DFT, which in a few left the potential's cell as it was.", "A label such as As1 counts that element's sites, in the structure's order.", "The formation energy is relative to bcc Cs, bcc Na, hcp Mg and grey As.", "Our list of phases has no other structure of this formula, so none was compared.", "The gap in r²SCAN+rVV10 is typically 20 to 30% too narrow, by our tests."], "values": {"formation_energy_eV_per_atom": -0.78, "energy_above_hull_meV_per_atom": 42, "cohesive_energy_eV_per_atom": 2.72, "band_gap_eV": 1.19, "gap_is_direct": false, "least_direct_gap_eV": 1.27, "density_g_per_cm3": 3.43, "volume_Å3_per_atom": 28.55, "magnetic_order": "none", "dimensions_of_bonding": 3, "is_polar": true, "nearest_neighbours_Å": {"Mg–As": 2.65, "Na–Mg": 3.24, "Cs–As": 3.66}, "neighbours": {"Cs": "5 As (4 at 3.66 and 1 at 3.73 Å) [distorted CsAs₅ square pyramid]", "Na": "4 Mg at 3.24 Å and 4 As at 3.25 Å [1 more As at 3.78 Å]", "Mg": "4 As (2 at 2.65 and 2 at 2.74 Å), 4 Mg at 3.16 Å and 2 Na at 3.24 Å [MgAs₄ tetrahedron, angles 108 to 115°]", "As1": "4 Mg at 2.74 Å, 4 Na at 3.25 Å and 1 Cs at 3.73 Å", "As2": "4 Mg at 2.65 Å and 4 Cs at 3.66 Å [AsMg₄Cs₄ square antiprism]"}, "shortest_distances_of_other_pairs_Å": {"Cs–Mg": 3.96}, "lowest_mixture_of_other_formulas": [{"formula": "CsMgAs", "space_group": "P4/nmm", "share_of_atoms": 0.5, "formation_energy_eV_per_atom": -0.858, "structure_is_by_analogy": true}, {"formula": "NaMgAs", "space_group": "Pnma", "share_of_atoms": 0.5, "formation_energy_eV_per_atom": -0.785, "structure_is_from": "our own calculations"}], "energy_above_that_mixture_meV_per_atom": 42}, "structure": {"cell": {"a": 4.464, "c": 8.596}, "sites": [["Cs", "1a", 0, 0, 0], ["Na", "1b", 0.5, 0.5, 0.3458], ["Mg", "2c", 0.5, 0, 0.6191], ["As", "1a", 0, 0, 0.4342], ["As", "1b", 0.5, 0.5, 0.7856]], "relaxed_in": "r²SCAN+rVV10", "before_relaxation": {"source": "a calculated one from the Open Quantum Materials Database", "space_group": "P4mm", "cell": {"a": 4.498, "c": 8.607}, "sites": [["Cs", "1a", 0, 0, 0], ["Na", "1b", 0.5, 0.5, 0.3438], ["Mg", "2c", 0.5, 0, 0.6178], ["As", "1a", 0, 0, 0.4301], ["As", "1b", 0.5, 0.5, 0.7868]]}}, "notes_on_the_results": {"notes": ["Through its 4 As, Na shares edges with 4 Na and 4 Mg, and corners with 4 Na (Na–As–Na 153°) and 8 Mg. Through its 4 As, Mg shares edges with 2 Na and 4 Mg, and corners with 4 Na and 4 Mg (Mg–As–Mg 109 to 115°). That count leaves out Cs.", "No moments survive from a start with parallel spins.", "The band gap is indirect, from Z to Γ. The least direct gap lies at Γ."], "on_the_method": {"known_error": "On compounds with a large volume per atom in our tests, it missed measured formation enthalpies by 0.06 eV per atom and volumes by 1.7% on average. Its competing phases and elements may have used any of our builds. Put on one zero, their energies agreed within 0.13 meV per atom in nine of ten, but about one magnetic run in fifty ended in another state."}}, "run_times": {"relaxation_and_ground_state": ["The learned potential PET-MAD, first guess at the structure, which DFT may not use (6 atoms): 10 s on 4 vCPUs (AMD EPYC).", "r²SCAN+rVV10 single point, 2 runs (6 atoms): 10 s (216 k-points) and 13 s (75 k-points, spin-polarised) on 4 vCPUs (Intel Xeon).", "r²SCAN+rVV10 relaxation (6 atoms, 75 k-points, 5 steps): 12 s on 4 vCPUs (Intel Xeon).", "r²SCAN+rVV10 single point with band energies, 2 runs (6 atoms, 75 k-points): 7 s (bands at 12 k-points) and 17 s (bands at 59 k-points) on 4 vCPUs (Intel Xeon).", "Together these used 4.6 vCPU-minutes."]}}